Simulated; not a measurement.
{"formula": "AgFe(CO3)2", "space_group": "R-3", "property": "magnetic ground state among collinear orders", "method": {"name": "r²SCAN+U (U = 2.5 eV on Fe)", "program": "dft", "known_error": "On oxides and halides with a U in our tests, it told rightly whether a magnet has a net moment or is an antiferromagnet in 158 of 184, missed measured ordered moments by 0.3 μB on average, and gave an order to 10 of 11 that really have none. Its competing phases and elements may have used one too. Put on one zero, their energies agreed within 0.13 meV per atom in nine of ten, but about one magnetic run in fifty ended in another state."}, "notes": ["The moments are spins alone, and a site's is that within a sphere whose radius is about 0.4 of its atom's shortest bond.", "In our tests on oxides, the gap in r²SCAN with a U missed measured ones by 0.5 eV on average, and was about as often too wide as too narrow."], "caution": "Some of these results are doubtful; see the notes after them.", "structure": {"cell": {"a": 4.797, "c": 16.345}, "sites": [["Ag", "3a", 0, 0, 0], ["Fe", "3b", 0, 0, 0.5], ["C", "6c", 0, 0, 0.2366], ["O", "18f", 0.0418, 0.2861, 0.2378]], "relaxed_in": "r²SCAN+U (U = 2.5 eV on Fe)", "starting_structure": "a calculated one from the Alexandria database"}, "values": {"magnetic_order": "antiferromagnetic", "kind_of_order_is_decided_in_this_method": true, "net_moment_μB_per_formula_unit": 0.0, "site_moments_μB": {"Fe": [4.03, -4.03], "O": [0.05, -0.05]}, "list_of_orders": [{"order": "the ground state's order (spins opposed in 2/3 of the Fe–Fe pairs at 4.80 Å and 2/3 at 6.11 Å)", "energy_meV_per_magnetic_atom": -16.2}, {"order": "spins opposed in 2/3 of the Fe–Fe pairs at 4.80 Å and 1/3 at 6.11 Å", "energy_meV_per_magnetic_atom": -16.0}, {"order": "spins opposed in none of the Fe–Fe pairs at 4.80 Å and all at 6.11 Å", "energy_meV_per_magnetic_atom": -1.1}, {"order": "parallel spins", "energy_meV_per_magnetic_atom": 0}]}, "ground_state": {"method": "r²SCAN+U", "program": "dft", "energy_above_hull_meV_per_atom": 0}, "notes_on_the_results": {"notes": ["By their coarse meshes of k-points, the list's energies can be several meV off.", "Spins are opposed in 2/3 of the Fe–Fe pairs at 4.80 Å and in 2/3 at 6.11 Å. The spins form alternating (012) layers, 3.7 Å apart.", "This is the lowest state found from five collinear starts. The list's distances and energies, per Fe, are from rougher runs with fewer k-points, on the structure relaxed from parallel spins. With the full k-points, and relaxed only where that promised a gain, this state lies 16.2 meV per Fe below parallel spins. Relaxing this order promised next to no gain, so its structure is the one to which the parallel start relaxed. The list leaves out the state without moments, which lies at +2543.", "By our own fit to the orders' energies, the Fe–Fe pairs at 4.80 Å favour opposed spins, yet this order has 1/3 of them parallel. So a non-collinear order, which this search leaves out, may be lower."]}}